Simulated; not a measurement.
{"series": "a molecule that passivates one dangling bond and frees an H atom (at H108, a dangling bond on Si, backed by two Si and one O) in a stack of HfSiO₄ on Si(001), by the molecule", "what_changes": "the molecule", "about": "These values are gathered from the members' own records, and the series may have further members that aren't given here. A pair of members is compared in the methods that have both. The methods disagree on it if two put it in opposite orders, each by more than any stated margin, and it's otherwise too close to tell if one is within that margin. Signs are counted likewise. A percentage is null where the mean size is within the margin. Agreement between methods doesn't show that they're right.", "quantities": [{"quantity": "the barrier from the start, in eV", "methods_and_checks": ["Plane-wave PAW DFT, with waves that fade out about a cutoff of 510 eV and end at 561, the one k-point (¼, ¼, ¼) and 0.01 eV of Gaussian smearing. A learned potential proposed each route, and r²SCAN and HSE06 each relaxed its ends and its elastic band, unless a member's note says otherwise. The other hybrids are single points on HSE06's path, and the other functionals on r²SCAN's. Each member has its own lowest route, so the partner atoms can differ, as well as what the series changes. A route has a start and an end. Each is this route's own local minimum, with the reactants or the products side by side, and their lowest form can lie well under it. A site alone was relaxed once from the clean stack's structure, with no search for lower forms. Against 10 measured activation energies of H₂'s reaction with dangling bonds and of the H's loss, with zero-point terms, HSE06 was 0.35 eV off on average (16% of their size). That missed our marks, but beat predicting no change between like cases. The others' mean misses were: HISS 0.36 eV (17%), r²SCAN 0.39 eV (18%). At the Si and Ge of a channel, its barriers counted from H₂ in the gas were on average 0.33 eV too low (21%), and its energies to free an H atom 0.48 eV too high (18%). Some of the measured barriers count from H₂ dissolved in the oxide, which could move that first error by 0.1 eV (6%) either way. Those are all in Si, SiGe, SiC or SiO₂, and no other material's, passivant's or step's energy was checked."], "members": [{"member": "HF", "note": "In HSE06 and r²SCAN the H that is given off ends bonded to Si95, and not as a free atom.", "HSE06": 0.99, "HISS": 1.18, "LC-ωPBE": 1.38, "r²SCAN": 0.97, "r²SCAN+rVV10": 0.98, "RPBE": 0.8}, {"member": "H₂", "note": "In HSE06 and r²SCAN the H that is given off ends bonded to Si95, and not as a free atom. In r²SCAN another route's end, with the products placed otherwise, lies 0.07 eV under this one's, so the barrier from there is that much higher.", "HSE06": 0.68, "HISS": 0.85, "LC-ωPBE": 1.0, "r²SCAN": 0.63, "r²SCAN+rVV10": 0.64, "RPBE": 0.53}, {"member": "H₂O", "note": "In HSE06 and r²SCAN the start reacted as it relaxed, so it was relaxed again with Si97–O235 held apart, at about a learned potential's distance. It is no minimum, and energies that count from it depend on that distance. In HSE06 and r²SCAN the H that is given off ends bonded to Si95, and not as a free atom. In HSE06 the path passes a well of at least 0.71 eV, so it is more than one step, and only one of its tops was climbed. In HSE06 the path dips at least 0.71 eV under its start on that side of the top, so the barrier from that dip is higher. In r²SCAN the path passes a well of at least 0.76 eV, so it is more than one step, and only one of its tops was climbed. In r²SCAN the path dips at least 0.76 eV under its start on that side of the top, so the barrier from that dip is higher.", "HSE06": 0.28, "HISS": 0.28, "LC-ωPBE": 0.1, "r²SCAN": 0.22, "r²SCAN+rVV10": 0.22, "RPBE": 0.34}], "agreement": {"margin": 0.05, "all methods": {"on_each_member's_sign": {"agree": 3, "disagree": 0}, "on_each_pair's_order": {"agree": 3, "disagree": 0}}, "HISS against HSE06": {"on_each_member's_sign": {"agree": 3, "disagree": 0}, "on_each_pair's_order": {"agree": 3, "disagree": 0}, "mean_difference": 0.12, "mean_absolute_difference_as_percent_of_the_mean_size": 18.5, "mean_absolute_difference_in_changes_between_members_as_percent_of_their_mean_size": 26.8}, "LC-ωPBE against HSE06": {"on_each_member's_sign": {"agree": 3, "disagree": 0}, "on_each_pair's_order": {"agree": 3, "disagree": 0}, "mean_difference": 0.177, "mean_absolute_difference_as_percent_of_the_mean_size": 45.6, "mean_absolute_difference_in_changes_between_members_as_percent_of_their_mean_size": 80.3}, "r²SCAN against HSE06": {"on_each_member's_sign": {"agree": 3, "disagree": 0}, "on_each_pair's_order": {"agree": 3, "disagree": 0}, "mean_difference": -0.0433, "mean_absolute_difference_as_percent_of_the_mean_size": 6.7, "mean_absolute_difference_in_changes_between_members_as_percent_of_their_mean_size": 5.6}, "r²SCAN+rVV10 against HSE06": {"on_each_member's_sign": {"agree": 3, "disagree": 0}, "on_each_pair's_order": {"agree": 3, "disagree": 0}, "mean_difference": -0.0367, "mean_absolute_difference_as_percent_of_the_mean_size": 5.6, "mean_absolute_difference_in_changes_between_members_as_percent_of_their_mean_size": 7.0}, "RPBE against HSE06": {"on_each_member's_sign": {"agree": 3, "disagree": 0}, "on_each_pair's_order": {"agree": 3, "disagree": 0}, "mean_difference": -0.0933, "mean_absolute_difference_as_percent_of_the_mean_size": 20.5, "mean_absolute_difference_in_changes_between_members_as_percent_of_their_mean_size": 35.2}}}, {"quantity": "the reverse barrier, in eV", "methods_and_checks": ["Plane-wave PAW DFT, with waves that fade out about a cutoff of 510 eV and end at 561, the one k-point (¼, ¼, ¼) and 0.01 eV of Gaussian smearing. A learned potential proposed each route, and r²SCAN and HSE06 each relaxed its ends and its elastic band, unless a member's note says otherwise. The other hybrids are single points on HSE06's path, and the other functionals on r²SCAN's. Each member has its own lowest route, so the partner atoms can differ, as well as what the series changes. A route has a start and an end. Each is this route's own local minimum, with the reactants or the products side by side, and their lowest form can lie well under it. A site alone was relaxed once from the clean stack's structure, with no search for lower forms. Against 10 measured activation energies of H₂'s reaction with dangling bonds and of the H's loss, with zero-point terms, HSE06 was 0.35 eV off on average (16% of their size). That missed our marks, but beat predicting no change between like cases. The others' mean misses were: HISS 0.36 eV (17%), r²SCAN 0.39 eV (18%). At the Si and Ge of a channel, its barriers counted from H₂ in the gas were on average 0.33 eV too low (21%), and its energies to free an H atom 0.48 eV too high (18%). Some of the measured barriers count from H₂ dissolved in the oxide, which could move that first error by 0.1 eV (6%) either way. Those are all in Si, SiGe, SiC or SiO₂, and no other material's, passivant's or step's energy was checked."], "members": [{"member": "HF", "note": "In HSE06 and r²SCAN the H that is given off ends bonded to Si95, and not as a free atom.", "HSE06": 1.79, "HISS": 2.06, "LC-ωPBE": 2.26, "r²SCAN": 1.85, "r²SCAN+rVV10": 1.82, "RPBE": 1.5}, {"member": "H₂", "note": "In HSE06 and r²SCAN the H that is given off ends bonded to Si95, and not as a free atom. In r²SCAN another route's end, with the products placed otherwise, lies 0.07 eV under this one's, so the barrier from there is that much higher.", "r²SCAN": 0.74, "r²SCAN+rVV10": 0.73}, {"member": "H₂O", "note": "In HSE06 and r²SCAN the start reacted as it relaxed, so it was relaxed again with Si97–O235 held apart, at about a learned potential's distance. It is no minimum, and energies that count from it depend on that distance. In HSE06 and r²SCAN the H that is given off ends bonded to Si95, and not as a free atom. In HSE06 the path passes a well of at least 0.71 eV, so it is more than one step, and only one of its tops was climbed. In HSE06 the path dips at least 0.71 eV under its start on that side of the top, so the barrier from that dip is higher. In r²SCAN the path passes a well of at least 0.76 eV, so it is more than one step, and only one of its tops was climbed. In r²SCAN the path dips at least 0.76 eV under its start on that side of the top, so the barrier from that dip is higher.", "HSE06": 0.97, "HISS": 1.2, "LC-ωPBE": 1.33, "r²SCAN": 1.02, "r²SCAN+rVV10": 1.02, "RPBE": 0.78}], "agreement": {"margin": 0.05, "all methods": {"on_each_member's_sign": {"agree": 3, "disagree": 0}, "on_each_pair's_order": {"agree": 3, "disagree": 0}}, "r²SCAN+rVV10 against r²SCAN": {"on_each_member's_sign": {"agree": 3, "disagree": 0}, "on_each_pair's_order": {"agree": 3, "disagree": 0}, "mean_difference": -0.0133, "mean_absolute_difference_as_percent_of_the_mean_size": 1.1, "mean_absolute_difference_in_changes_between_members_as_percent_of_their_mean_size": 2.7}, "HSE06 against r²SCAN": {"on_each_member's_sign": {"agree": 2, "disagree": 0}, "on_each_pair's_order": {"agree": 1, "disagree": 0}, "mean_difference": -0.055, "mean_absolute_difference_as_percent_of_the_mean_size": 3.8, "mean_absolute_difference_in_changes_between_members_as_percent_of_their_mean_size": 1.2}, "HISS against r²SCAN": {"on_each_member's_sign": {"agree": 2, "disagree": 0}, "on_each_pair's_order": {"agree": 1, "disagree": 0}, "mean_difference": 0.195, "mean_absolute_difference_as_percent_of_the_mean_size": 13.6, "mean_absolute_difference_in_changes_between_members_as_percent_of_their_mean_size": 3.6}, "LC-ωPBE against r²SCAN": {"on_each_member's_sign": {"agree": 2, "disagree": 0}, "on_each_pair's_order": {"agree": 1, "disagree": 0}, "mean_difference": 0.36, "mean_absolute_difference_as_percent_of_the_mean_size": 25.1, "mean_absolute_difference_in_changes_between_members_as_percent_of_their_mean_size": 12.0}, "RPBE against r²SCAN": {"on_each_member's_sign": {"agree": 2, "disagree": 0}, "on_each_pair's_order": {"agree": 1, "disagree": 0}, "mean_difference": -0.295, "mean_absolute_difference_as_percent_of_the_mean_size": 20.6, "mean_absolute_difference_in_changes_between_members_as_percent_of_their_mean_size": 13.3}}}, {"quantity": "the reaction energy, in eV", "methods_and_checks": ["Plane-wave PAW DFT, with waves that fade out about a cutoff of 510 eV and end at 561, the one k-point (¼, ¼, ¼) and 0.01 eV of Gaussian smearing. A learned potential proposed each route, and r²SCAN and HSE06 each relaxed its ends and its elastic band, unless a member's note says otherwise. The other hybrids are single points on HSE06's path, and the other functionals on r²SCAN's. Each member has its own lowest route, so the partner atoms can differ, as well as what the series changes. A route has a start and an end. Each is this route's own local minimum, with the reactants or the products side by side, and their lowest form can lie well under it. A site alone was relaxed once from the clean stack's structure, with no search for lower forms. Against 10 measured activation energies of H₂'s reaction with dangling bonds and of the H's loss, with zero-point terms, HSE06 was 0.35 eV off on average (16% of their size). That missed our marks, but beat predicting no change between like cases. The others' mean misses were: HISS 0.36 eV (17%), r²SCAN 0.39 eV (18%). At the Si and Ge of a channel, its barriers counted from H₂ in the gas were on average 0.33 eV too low (21%), and its energies to free an H atom 0.48 eV too high (18%). Some of the measured barriers count from H₂ dissolved in the oxide, which could move that first error by 0.1 eV (6%) either way. Those are all in Si, SiGe, SiC or SiO₂, and no other material's, passivant's or step's energy was checked."], "members": [{"member": "HF", "note": "In HSE06 and r²SCAN the H that is given off ends bonded to Si95, and not as a free atom.", "HSE06": -0.8, "HISS": -0.89, "LC-ωPBE": -0.88, "r²SCAN": -0.88, "r²SCAN+rVV10": -0.85, "RPBE": -0.7}, {"member": "H₂", "note": "In HSE06 and r²SCAN the H that is given off ends bonded to Si95, and not as a free atom. In r²SCAN another route's end, with the products placed otherwise, lies 0.07 eV under this one's, so the barrier from there is that much higher.", "r²SCAN": -0.1, "r²SCAN+rVV10": -0.09}, {"member": "H₂O", "note": "In HSE06 and r²SCAN the start reacted as it relaxed, so it was relaxed again with Si97–O235 held apart, at about a learned potential's distance. It is no minimum, and energies that count from it depend on that distance. In HSE06 and r²SCAN the H that is given off ends bonded to Si95, and not as a free atom. In HSE06 the path passes a well of at least 0.71 eV, so it is more than one step, and only one of its tops was climbed. In HSE06 the path dips at least 0.71 eV under its start on that side of the top, so the barrier from that dip is higher. In r²SCAN the path passes a well of at least 0.76 eV, so it is more than one step, and only one of its tops was climbed. In r²SCAN the path dips at least 0.76 eV under its start on that side of the top, so the barrier from that dip is higher.", "HSE06": -0.69, "HISS": -0.92, "LC-ωPBE": -1.23, "r²SCAN": -0.81, "r²SCAN+rVV10": -0.79, "RPBE": -0.44}], "agreement": {"margin": 0.05, "all methods": {"on_each_member's_sign": {"agree": 3, "disagree": 0}, "on_each_pair's_order": {"agree": 2, "disagree": 1}}, "r²SCAN+rVV10 against r²SCAN": {"on_each_member's_sign": {"agree": 3, "disagree": 0}, "on_each_pair's_order": {"agree": 3, "disagree": 0}, "mean_difference": 0.02, "mean_absolute_difference_as_percent_of_the_mean_size": 3.4, "mean_absolute_difference_in_changes_between_members_as_percent_of_their_mean_size": 2.6}, "HSE06 against r²SCAN": {"on_each_member's_sign": {"agree": 2, "disagree": 0}, "on_each_pair's_order": {"agree": 1, "disagree": 0}, "mean_difference": 0.1, "mean_absolute_difference_as_percent_of_the_mean_size": 11.8, "mean_absolute_difference_in_changes_between_members_as_percent_of_their_mean_size": 57.1}, "HISS against r²SCAN": {"on_each_member's_sign": {"agree": 2, "disagree": 0}, "on_each_pair's_order": {"agree": 0, "disagree": 0, "too_close_to_tell": 1}, "mean_difference": -0.06, "mean_absolute_difference_as_percent_of_the_mean_size": 7.1, "mean_absolute_difference_in_changes_between_members_as_percent_of_their_mean_size": 142.9}, "LC-ωPBE against r²SCAN": {"on_each_member's_sign": {"agree": 2, "disagree": 0}, "on_each_pair's_order": {"agree": 0, "disagree": 1}, "mean_difference": -0.21, "mean_absolute_difference_as_percent_of_the_mean_size": 24.9, "mean_absolute_difference_in_changes_between_members_as_percent_of_their_mean_size": 600.0}, "RPBE against r²SCAN": {"on_each_member's_sign": {"agree": 2, "disagree": 0}, "on_each_pair's_order": {"agree": 1, "disagree": 0}, "mean_difference": 0.275, "mean_absolute_difference_as_percent_of_the_mean_size": 32.5, "mean_absolute_difference_in_changes_between_members_as_percent_of_their_mean_size": 271.4}}}, {"quantity": "the top's height over the separated reactants, with the site neutral, any molecule in the gas and any carrier at the band edge of Si, in eV", "methods_and_checks": ["Plane-wave PAW DFT, with waves that fade out about a cutoff of 510 eV and end at 561, the one k-point (¼, ¼, ¼) and 0.01 eV of Gaussian smearing. A learned potential proposed each route, and r²SCAN and HSE06 each relaxed its ends and its elastic band, unless a member's note says otherwise. The other hybrids are single points on HSE06's path, and the other functionals on r²SCAN's. Each member has its own lowest route, so the partner atoms can differ, as well as what the series changes. A route has a start and an end. Each is this route's own local minimum, with the reactants or the products side by side, and their lowest form can lie well under it. A site alone was relaxed once from the clean stack's structure, with no search for lower forms. Against 10 measured activation energies of H₂'s reaction with dangling bonds and of the H's loss, with zero-point terms, HSE06 was 0.35 eV off on average (16% of their size). That missed our marks, but beat predicting no change between like cases. The others' mean misses were: HISS 0.36 eV (17%), r²SCAN 0.39 eV (18%). At the Si and Ge of a channel, its barriers counted from H₂ in the gas were on average 0.33 eV too low (21%), and its energies to free an H atom 0.48 eV too high (18%). Some of the measured barriers count from H₂ dissolved in the oxide, which could move that first error by 0.1 eV (6%) either way. Those are all in Si, SiGe, SiC or SiO₂, and no other material's, passivant's or step's energy was checked."], "members": [{"member": "HF", "note": "In HSE06 and r²SCAN the H that is given off ends bonded to Si95, and not as a free atom.", "HSE06": 0.86, "HISS": 1.01, "LC-ωPBE": 1.22, "r²SCAN": 0.64, "r²SCAN+rVV10": 0.48, "RPBE": 0.99}, {"member": "H₂", "note": "In HSE06 and r²SCAN the H that is given off ends bonded to Si95, and not as a free atom. In r²SCAN another route's end, with the products placed otherwise, lies 0.07 eV under this one's, so the barrier from there is that much higher.", "HSE06": 0.87, "HISS": 1.02, "LC-ωPBE": 1.18, "r²SCAN": 0.76, "r²SCAN+rVV10": 0.67, "RPBE": 0.96}, {"member": "H₂O", "note": "In HSE06 and r²SCAN the start reacted as it relaxed, so it was relaxed again with Si97–O235 held apart, at about a learned potential's distance. It is no minimum, and energies that count from it depend on that distance. In HSE06 and r²SCAN the H that is given off ends bonded to Si95, and not as a free atom. In HSE06 the path passes a well of at least 0.71 eV, so it is more than one step, and only one of its tops was climbed. In HSE06 the path dips at least 0.71 eV under its start on that side of the top, so the barrier from that dip is higher. In r²SCAN the path passes a well of at least 0.76 eV, so it is more than one step, and only one of its tops was climbed. In r²SCAN the path dips at least 0.76 eV under its start on that side of the top, so the barrier from that dip is higher.", "HSE06": 0.46, "HISS": 0.57, "LC-ωPBE": 0.7, "r²SCAN": 0.22, "r²SCAN+rVV10": 0.01, "RPBE": 0.8}], "agreement": {"margin": 0.05, "all methods": {"on_each_member's_sign": {"agree": 2, "disagree": 0, "too_close_to_tell": 1}, "on_each_pair's_order": {"agree": 2, "disagree": 0, "too_close_to_tell": 1}}, "HISS against HSE06": {"on_each_member's_sign": {"agree": 3, "disagree": 0}, "on_each_pair's_order": {"agree": 2, "disagree": 0, "too_close_to_tell": 1}, "mean_difference": 0.137, "mean_absolute_difference_as_percent_of_the_mean_size": 18.7, "mean_absolute_difference_in_changes_between_members_as_percent_of_their_mean_size": 9.8}, "LC-ωPBE against HSE06": {"on_each_member's_sign": {"agree": 3, "disagree": 0}, "on_each_pair's_order": {"agree": 2, "disagree": 0, "too_close_to_tell": 1}, "mean_difference": 0.303, "mean_absolute_difference_as_percent_of_the_mean_size": 41.6, "mean_absolute_difference_in_changes_between_members_as_percent_of_their_mean_size": 29.3}, "r²SCAN against HSE06": {"on_each_member's_sign": {"agree": 3, "disagree": 0}, "on_each_pair's_order": {"agree": 2, "disagree": 0, "too_close_to_tell": 1}, "mean_difference": -0.19, "mean_absolute_difference_as_percent_of_the_mean_size": 26.0, "mean_absolute_difference_in_changes_between_members_as_percent_of_their_mean_size": 31.7}, "r²SCAN+rVV10 against HSE06": {"on_each_member's_sign": {"agree": 2, "disagree": 0, "too_close_to_tell": 1}, "on_each_pair's_order": {"agree": 2, "disagree": 0, "too_close_to_tell": 1}, "mean_difference": -0.343, "mean_absolute_difference_as_percent_of_the_mean_size": 47.0, "mean_absolute_difference_in_changes_between_members_as_percent_of_their_mean_size": 61.0}, "RPBE against HSE06": {"on_each_member's_sign": {"agree": 3, "disagree": 0}, "on_each_pair's_order": {"agree": 2, "disagree": 0, "too_close_to_tell": 1}, "mean_difference": 0.187, "mean_absolute_difference_as_percent_of_the_mean_size": 25.6, "mean_absolute_difference_in_changes_between_members_as_percent_of_their_mean_size": 61.0}}}, {"quantity": "the reaction energy between the separated reactants and products, in eV", "methods_and_checks": ["Plane-wave PAW DFT, with waves that fade out about a cutoff of 510 eV and end at 561, the one k-point (¼, ¼, ¼) and 0.01 eV of Gaussian smearing. A learned potential proposed each route, and r²SCAN and HSE06 each relaxed its ends and its elastic band, unless a member's note says otherwise. The other hybrids are single points on HSE06's path, and the other functionals on r²SCAN's. Each member has its own lowest route, so the partner atoms can differ, as well as what the series changes. A route has a start and an end. Each is this route's own local minimum, with the reactants or the products side by side, and their lowest form can lie well under it. A site alone was relaxed once from the clean stack's structure, with no search for lower forms. Against 10 measured activation energies of H₂'s reaction with dangling bonds and of the H's loss, with zero-point terms, HSE06 was 0.35 eV off on average (16% of their size). That missed our marks, but beat predicting no change between like cases. The others' mean misses were: HISS 0.36 eV (17%), r²SCAN 0.39 eV (18%). At the Si and Ge of a channel, its barriers counted from H₂ in the gas were on average 0.33 eV too low (21%), and its energies to free an H atom 0.48 eV too high (18%). Some of the measured barriers count from H₂ dissolved in the oxide, which could move that first error by 0.1 eV (6%) either way. Those are all in Si, SiGe, SiC or SiO₂, and no other material's, passivant's or step's energy was checked."], "members": [{"member": "HF", "note": "In HSE06 and r²SCAN the H that is given off ends bonded to Si95, and not as a free atom.", "HSE06": -0.08, "HISS": -0.21, "LC-ωPBE": -0.26, "r²SCAN": -0.17, "r²SCAN+rVV10": -0.24, "RPBE": 0.27}, {"member": "H₂", "note": "In HSE06 and r²SCAN the H that is given off ends bonded to Si95, and not as a free atom. In r²SCAN another route's end, with the products placed otherwise, lies 0.07 eV under this one's, so the barrier from there is that much higher.", "HSE06": 0.99, "HISS": 0.91, "LC-ωPBE": 0.86, "r²SCAN": 1.1, "r²SCAN+rVV10": 1.08, "RPBE": 1.24}], "agreement": {"margin": 0.05, "all methods": {"on_each_member's_sign": {"agree": 1, "disagree": 1}, "on_each_pair's_order": {"agree": 1, "disagree": 0}}, "HISS against HSE06": {"on_each_member's_sign": {"agree": 2, "disagree": 0}, "on_each_pair's_order": {"agree": 1, "disagree": 0}, "mean_difference": -0.105, "mean_absolute_difference_as_percent_of_the_mean_size": 19.6, "mean_absolute_difference_in_changes_between_members_as_percent_of_their_mean_size": 4.7}, "LC-ωPBE against HSE06": {"on_each_member's_sign": {"agree": 2, "disagree": 0}, "on_each_pair's_order": {"agree": 1, "disagree": 0}, "mean_difference": -0.155, "mean_absolute_difference_as_percent_of_the_mean_size": 29.0, "mean_absolute_difference_in_changes_between_members_as_percent_of_their_mean_size": 4.7}, "r²SCAN against HSE06": {"on_each_member's_sign": {"agree": 2, "disagree": 0}, "on_each_pair's_order": {"agree": 1, "disagree": 0}, "mean_difference": 0.01, "mean_absolute_difference_as_percent_of_the_mean_size": 18.7, "mean_absolute_difference_in_changes_between_members_as_percent_of_their_mean_size": 18.7}, "r²SCAN+rVV10 against HSE06": {"on_each_member's_sign": {"agree": 2, "disagree": 0}, "on_each_pair's_order": {"agree": 1, "disagree": 0}, "mean_difference": -0.035, "mean_absolute_difference_as_percent_of_the_mean_size": 23.4, "mean_absolute_difference_in_changes_between_members_as_percent_of_their_mean_size": 23.4}, "RPBE against HSE06": {"on_each_member's_sign": {"agree": 1, "disagree": 1}, "on_each_pair's_order": {"agree": 1, "disagree": 0}, "mean_difference": 0.3, "mean_absolute_difference_as_percent_of_the_mean_size": 56.1, "mean_absolute_difference_in_changes_between_members_as_percent_of_their_mean_size": 9.3}}}]}